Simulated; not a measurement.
{"series": "Responses to fields and strains: ZrO2, in a cell of 32 formula units, as a film at +2% strain", "what_changes": "the film's plane", "about": "These values are gathered from the members' own records, and the series may have further members that aren't given here. A pair of members is compared in the methods that have both. The methods disagree on it if two put it in opposite orders, each by more than any stated margin, and it's otherwise too close to tell if one is within that margin. Signs are counted likewise. A percentage is null where the mean size is within the margin. Agreement between methods doesn't show that they're right.", "quantities": [{"quantity": "the polar phase's static permittivity normal to the film", "methods_and_checks": ["DFT, for one domain at 0 K, from structures that the learned potential PET-MAD proposed. Each functional has its own relaxations. Against measurements, the static permittivity of stress-free cells in r²SCAN+rVV10 had errors of −31 to +145% (8 values) in HfO2 and its alloys and −11 to +27% (6 values) in ZrO2 and its alloys."], "members": [{"member": "(001)", "r²SCAN+rVV10": 28.6, "r²SCAN": 29.8, "PBEsol": 29.5, "LDA": 27.0}, {"member": "(111)", "r²SCAN+rVV10": 26.5, "r²SCAN": 27.6, "PBEsol": 27.9, "LDA": 25.9}, {"member": "(011)", "r²SCAN+rVV10": 28.8, "r²SCAN": 30.0, "PBEsol": 30.2, "LDA": 27.9}, {"member": "(101)", "r²SCAN+rVV10": 25.4, "r²SCAN": 26.4, "PBEsol": 26.5, "LDA": 24.6}], "agreement": {"margin": 0.3, "all methods": {"on_each_member's_sign": {"agree": 4, "disagree": 0}, "on_each_pair's_order": {"agree": 5, "disagree": 0, "too_close_to_tell": 1}}, "r²SCAN against r²SCAN+rVV10": {"on_each_member's_sign": {"agree": 4, "disagree": 0}, "on_each_pair's_order": {"agree": 5, "disagree": 0, "too_close_to_tell": 1}, "mean_difference": 1.12, "mean_absolute_difference_as_percent_of_the_mean_size": 4.1, "mean_absolute_difference_in_changes_between_members_as_percent_of_their_mean_size": 5.7}, "PBEsol against r²SCAN+rVV10": {"on_each_member's_sign": {"agree": 4, "disagree": 0}, "on_each_pair's_order": {"agree": 5, "disagree": 0, "too_close_to_tell": 1}, "mean_difference": 1.2, "mean_absolute_difference_as_percent_of_the_mean_size": 4.4, "mean_absolute_difference_in_changes_between_members_as_percent_of_their_mean_size": 14.6}, "LDA against r²SCAN+rVV10": {"on_each_member's_sign": {"agree": 4, "disagree": 0}, "on_each_pair's_order": {"agree": 5, "disagree": 0, "too_close_to_tell": 1}, "mean_difference": -0.975, "mean_absolute_difference_as_percent_of_the_mean_size": 3.6, "mean_absolute_difference_in_changes_between_members_as_percent_of_their_mean_size": 25.2}}}, {"quantity": "the polar phase's e33, in C/m²", "methods_and_checks": ["DFT, for one domain at 0 K, from structures that the learned potential PET-MAD proposed. Each functional has its own relaxations. Signs are for an axis along the polarisation, as counted from the fluorite structure. This quantity wasn't checked against measurements in HfO2 or ZrO2."], "members": [{"member": "(001)", "r²SCAN+rVV10": -2.28, "r²SCAN": -2.16, "PBEsol": -2.19, "LDA": -2.35}, {"member": "(111)", "r²SCAN+rVV10": -1.62, "r²SCAN": -1.57, "PBEsol": -1.53, "LDA": -1.61}, {"member": "(011)", "r²SCAN+rVV10": -1.86, "r²SCAN": -1.8, "PBEsol": -1.75, "LDA": -1.84}, {"member": "(101)", "r²SCAN+rVV10": -1.7, "r²SCAN": -1.68, "PBEsol": -1.61, "LDA": -1.68}], "agreement": {"margin": 0.015, "all methods": {"on_each_member's_sign": {"agree": 4, "disagree": 0}, "on_each_pair's_order": {"agree": 6, "disagree": 0}}, "r²SCAN against r²SCAN+rVV10": {"on_each_member's_sign": {"agree": 4, "disagree": 0}, "on_each_pair's_order": {"agree": 6, "disagree": 0}, "mean_difference": 0.0625, "mean_absolute_difference_as_percent_of_the_mean_size": 3.4, "mean_absolute_difference_in_changes_between_members_as_percent_of_their_mean_size": 14.5}, "PBEsol against r²SCAN+rVV10": {"on_each_member's_sign": {"agree": 4, "disagree": 0}, "on_each_pair's_order": {"agree": 6, "disagree": 0}, "mean_difference": 0.095, "mean_absolute_difference_as_percent_of_the_mean_size": 5.1, "mean_absolute_difference_in_changes_between_members_as_percent_of_their_mean_size": 2.8}, "LDA against r²SCAN+rVV10": {"on_each_member's_sign": {"agree": 4, "disagree": 0}, "on_each_pair's_order": {"agree": 6, "disagree": 0}, "mean_difference": -0.005, "mean_absolute_difference_as_percent_of_the_mean_size": 1.6, "mean_absolute_difference_in_changes_between_members_as_percent_of_their_mean_size": 13.1}}}, {"quantity": "the polar phase's d33 with its plane clamped, in pm/V", "methods_and_checks": ["DFT, for one domain at 0 K, from structures that the learned potential PET-MAD proposed. Each functional has its own relaxations. Signs are for an axis along the polarisation, as counted from the fluorite structure. This quantity wasn't checked against measurements in HfO2 or ZrO2."], "members": [{"member": "(001)", "r²SCAN+rVV10": -6.64, "r²SCAN": -6.19, "PBEsol": -6.59, "LDA": -6.95}, {"member": "(111)", "r²SCAN+rVV10": -1.13, "r²SCAN": -1.21, "PBEsol": -0.85, "LDA": -0.52}, {"member": "(011)", "r²SCAN+rVV10": -3.32, "r²SCAN": -3.21, "PBEsol": -3.18, "LDA": -2.95}, {"member": "(101)", "r²SCAN+rVV10": -2.87, "r²SCAN": -3.15, "PBEsol": -2.7, "LDA": -2.16}], "agreement": {"margin": 0.05, "all methods": {"on_each_member's_sign": {"agree": 4, "disagree": 0}, "on_each_pair's_order": {"agree": 6, "disagree": 0}}, "r²SCAN against r²SCAN+rVV10": {"on_each_member's_sign": {"agree": 4, "disagree": 0}, "on_each_pair's_order": {"agree": 6, "disagree": 0}, "mean_difference": 0.05, "mean_absolute_difference_as_percent_of_the_mean_size": 6.6, "mean_absolute_difference_in_changes_between_members_as_percent_of_their_mean_size": 14.0}, "PBEsol against r²SCAN+rVV10": {"on_each_member's_sign": {"agree": 4, "disagree": 0}, "on_each_pair's_order": {"agree": 6, "disagree": 0}, "mean_difference": 0.16, "mean_absolute_difference_as_percent_of_the_mean_size": 4.6, "mean_absolute_difference_in_changes_between_members_as_percent_of_their_mean_size": 4.2}, "LDA against r²SCAN+rVV10": {"on_each_member's_sign": {"agree": 4, "disagree": 0}, "on_each_pair's_order": {"agree": 6, "disagree": 0}, "mean_difference": 0.345, "mean_absolute_difference_as_percent_of_the_mean_size": 14.3, "mean_absolute_difference_in_changes_between_members_as_percent_of_their_mean_size": 19.4}}}, {"quantity": "the tetragonal phase's static permittivity normal to the film, with its fourfold axis in the film's plane", "methods_and_checks": ["DFT, for one domain at 0 K, from structures that the learned potential PET-MAD proposed. Each functional has its own relaxations. Against measurements, the static permittivity of stress-free cells in r²SCAN+rVV10 had errors of −31 to +145% (8 values) in HfO2 and its alloys and −11 to +27% (6 values) in ZrO2 and its alloys."], "members": [{"member": "(001)", "note": "In every method the tetragonal cell has distorted with the cell's own period, and only 0% of the Hf and Zr that could have eight bonds keep them. That can halve its permittivity.", "r²SCAN+rVV10": 20.3, "r²SCAN": 20.7, "LDA": 19.7}, {"member": "(011)", "note": "In LDA the tetragonal cell has distorted with the cell's own period, and only 0% of the Hf and Zr that could have eight bonds keep them. That can halve its permittivity. The other methods are in a less distorted form. The tetragonal phase's ions don't respond linearly to fields of ±1 MV/cm in r²SCAN+rVV10, so its linear values may hold only for much smaller ones. The tetragonal phase's atoms moved further after its cell was relaxed, which leaves a stress of 0.8 GPa in LDA.", "r²SCAN+rVV10": 45.9, "PBEsol": 46.4, "LDA": 34.0}], "agreement": {"margin": 0.3, "all methods": {"on_each_member's_sign": {"agree": 2, "disagree": 0}, "on_each_pair's_order": {"agree": 1, "disagree": 0}}, "LDA against r²SCAN+rVV10": {"on_each_member's_sign": {"agree": 2, "disagree": 0}, "on_each_pair's_order": {"agree": 1, "disagree": 0}, "mean_difference": -6.25, "mean_absolute_difference_as_percent_of_the_mean_size": 18.9, "mean_absolute_difference_in_changes_between_members_as_percent_of_their_mean_size": 44.1}}}, {"quantity": "the monoclinic phase's static permittivity normal to the film, with its long axis (when stress-free) at about 45° to the film's normal, its twofold axis in the film's plane and the normal within its obtuse angle", "methods_and_checks": ["DFT, for one domain at 0 K, from structures that the learned potential PET-MAD proposed. Each functional has its own relaxations. Against measurements, the static permittivity of stress-free cells in r²SCAN+rVV10 had errors of −31 to +145% (8 values) in HfO2 and its alloys and −11 to +27% (6 values) in ZrO2 and its alloys."], "members": [{"member": "(011)", "r²SCAN+rVV10": 24.0, "r²SCAN": 24.1, "PBEsol": 24.2, "LDA": 22.8}, {"member": "(101)", "r²SCAN+rVV10": 22.4, "r²SCAN": 22.4, "PBEsol": 22.8, "LDA": 21.6}], "agreement": {"margin": 0.2, "all methods": {"on_each_member's_sign": {"agree": 2, "disagree": 0}, "on_each_pair's_order": {"agree": 1, "disagree": 0}}, "r²SCAN against r²SCAN+rVV10": {"on_each_member's_sign": {"agree": 2, "disagree": 0}, "on_each_pair's_order": {"agree": 1, "disagree": 0}, "mean_difference": 0.05, "mean_absolute_difference_as_percent_of_the_mean_size": 0.2, "mean_absolute_difference_in_changes_between_members_as_percent_of_their_mean_size": 6.3}, "PBEsol against r²SCAN+rVV10": {"on_each_member's_sign": {"agree": 2, "disagree": 0}, "on_each_pair's_order": {"agree": 1, "disagree": 0}, "mean_difference": 0.3, "mean_absolute_difference_as_percent_of_the_mean_size": 1.3, "mean_absolute_difference_in_changes_between_members_as_percent_of_their_mean_size": 12.5}, "LDA against r²SCAN+rVV10": {"on_each_member's_sign": {"agree": 2, "disagree": 0}, "on_each_pair's_order": {"agree": 1, "disagree": 0}, "mean_difference": -1.0, "mean_absolute_difference_as_percent_of_the_mean_size": 4.3, "mean_absolute_difference_in_changes_between_members_as_percent_of_their_mean_size": 25.0}}}]}